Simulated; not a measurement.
{"formula": "Ba8IrPt2Au", "space_group": "Cmmm", "property": "surface energy and work function", "of": {"face": "(1 1 0)", "terminations": ["half a plane of Ba, with Ba at 0.13 Å and 2 Pt at 1.57 Å beneath it as cut", "half a plane of Ba, with 2 Ba at 0.68 Å beneath it as cut"]}, "method": {"name": "r²SCAN on a slab", "program": "dft", "known_error": "In our r²SCAN tests, work functions were 0.2 eV too low on average and up to 0.7 (37 faces of 16 crystals), and five elements' mean surface energies within 21% of measurement; compounds' are untested."}, "notes": ["The surface stress is rough: in our test on one face of a metal, it went from 0.8 to 1.9 N/m with the mesh and the thickness.", "The cut leaves half of one plane on each side, and a face that ends in a whole plane can have very different values.", "The cut breaks 4.3 Ba–Pt (3.18 to 3.20 Å), 1.4 Ba–Au (3.31 Å) and 0.7 Ba–Ir (3.12 Å) bonds per nm², for the two new faces together.", "The slab's two sides differ, so its energy and stress are their means, and any pair of numbers is in the order of the terminations.", "The slab is bare and stoichiometric. A learned potential (PET-OMat) chose its cut and starting positions, from which r²SCAN relaxed it, with its middle held. A reconstruction may have been missed, and no other thickness was tried.", "The values leave out spin–orbit coupling."], "structure": {"cell": {"a": 10.637, "b": 10.68, "c": 9.334}, "sites": [["Ba", "4i", 0, 0.2918, 0], ["Ba", "4j", 0, 0.3097, 0.5], ["Ba", "8o", 0.2011, 0, 0.2348], ["Ir", "2a", 0, 0, 0], ["Pt", "4l", 0, 0.5, 0.2466], ["Au", "2d", 0, 0, 0.5]], "relaxed_in": "r²SCAN", "starting_structure": "a calculated one from the Alexandria database", "slab": {"atoms": 48, "thickness_A": 15.1, "surface_cell": {"a": 9.33, "b": 15.07, "gamma": 90.0}}}, "values": {"mean_surface_energy_J_per_m2": 0.56, "work_function_eV": [2.05, 2.2], "mean_tensile_surface_stress_averaged_over_directions_N_per_m": 0.3, "outer_atoms_move_out_from_slab_middle_A": [{"Ba": -0.3}, {"Ba": 0.03}]}, "ground_state": {"method": "r²SCAN", "program": "dft", "energy_above_hull_meV_per_atom": 3, "magnetic_order": "none"}, "notes_on_the_results": {"notes": ["Another cut of this face gives 0.53 J/m², as the mean of its two sides.", "The remaining notes are on the crystal's structure and ground state.", "The crystal's relaxation began in space group P2/m with 12 atoms in the primitive cell, and ended within 0.03 Å of the higher symmetry of space group Cmmm."]}, "run_times": {"this_property": ["The learned potential PET-OMat, first guess at the structure, which DFT may not use (12 atoms): 10 s on 4 vCPUs (AMD EPYC).", "The learned potential PET-OMat, screening and relaxations of candidate slabs, 4 runs (at most 112 atoms): from 37 s (1 face) to 5.8 min (13 faces) on 16 vCPUs (AMD EPYC), summing to 8.7 min.", "r²SCAN relaxation in a fixed cell, 5 runs (cell with vacuum): from 59 s (24 atoms, 25 k-points, 4 steps) to 3.6 min (48 atoms, 12 k-points, 7 steps) on 16 vCPUs, summing to 12 min.", "r²SCAN single point, 10 runs: from 35 s (12 atoms, 448 k-points) to 3.0 min (48 atoms, 24 k-points, cell with vacuum) on 16 vCPUs (AMD EPYC), summing to 13 min.", "Together these used 8.8 vCPU-hours.", "These runs were for 5 cuts of its faces together."]}}